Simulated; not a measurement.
{"series": "Ti through openings in monolayer 1T-TiS₂", "what_changes": "the opening", "about": "These values are gathered from the members' own records, and the series may have further members that aren't given here. A pair of members is compared in the methods that have both. The methods disagree on it if two put it in opposite orders, each by more than any stated margin, and it's otherwise too close to tell if one is within that margin. Signs are counted likewise. A percentage is null where the mean size is within the margin. Agreement between methods doesn't show that they're right.", "quantities": [{"quantity": "the barrier for one neutral atom to pass through, from where it lands on the upper face (0 where it falls into the opening; a low one can hide a deep trap, as it leaves out the energy to get away), in eV", "methods_and_checks": ["Plane-wave PAW DFT in our DFT code, on a neutral, free-standing sheet. r²SCAN+rVV10 (in TaS₂ and NbS₂, rev-vdW-DF2) relaxed the minima and paths, which the learned potential PET-MAD-S 1.6 proposed, and the other functionals are single points at its structures. The barriers are unchecked, as we found no measured one for a metal's passage through a known opening. Against related measurements, mostly on supported sheets or bulk crystals, r²SCAN+rVV10 missed two of our marks. Taking a top under the free atom's energy plus 0.3 eV as passable, it gave 4 of 5 reported outcomes (3 of them inferred with DFT's help), but not the only one that was blocked, Au at bilayer silica. For K on graphene it gave a binding 46% (0.46 eV) stronger, and a height just over 7% lower, than those on graphite, against marks of 25% and 7%. It met our marks on 6 bond lengths in graphene's holes (1.2% off on average; 4 are EXAFS fits of N-doped carbon powders) and on adatoms' sites and magnetism (5 of 6 right, but not Co's site). The search can miss a lower path or minimum. A second one, with other random starts and twice the effort, moved 5 of 58 random cases' barriers by over 0.1 eV: one down by 0.4 eV (53%), and four up by 8 to 14%. Another learned potential led DFT to a barrier over 0.1 eV lower in 2 of 27 (by 4 to 5%), and to such a deeper minimum in 1 of 28 (by 7% of its binding). Cells about twice as large moved 10 barriers by 0.05 eV on average (1.5% of their mean, but 45% of the smallest), and their binding energies by up to 7%, though the cases that depend most on the k-mesh weren't among them. In 4 cases VASP, on the same structures, differed by up to 0.02 eV in the barrier (at most 8%) and up to 0.13 eV in the binding energy (29% of that one)."], "members": [{"member": "no defect", "note": "In r²SCAN+rVV10 the cell's moment is 3 μB at the upper landing and 1 at the top, so the barrier assumes that the spin changes freely on the way.", "r²SCAN+rVV10": 1.86, "HSE06+rVV10": 1.68, "rev-vdW-DF2": 1.65, "RPBE": 1.66}, {"member": "one S vacancy in the upper face", "note": "From above the atom can stop at a height of 1.3 Å, but a way that never rises more than 0.1 eV above that leads on to a minimum that is 0.29 eV lower, in r²SCAN+rVV10 on the coarser k-mesh, if the spin changes freely. So that minimum is taken as the landing. A trap lies on the path, out of which the atom has to climb about 1.7 eV in r²SCAN+rVV10, more than the barrier from above. In r²SCAN+rVV10 the cell's moment is 6 μB at the upper landing and 4 at the top, so the barrier assumes that the spin changes freely on the way.", "r²SCAN+rVV10": 1.32, "HSE06+rVV10": 1.29, "rev-vdW-DF2": 1.11, "RPBE": 1.3}]}, {"quantity": "the atom's binding energy in the deepest minimum that was found at the opening with the sheet's atoms in their places, from the free atom (positive where it binds), in eV", "methods_and_checks": ["Plane-wave PAW DFT in our DFT code, on a neutral, free-standing sheet. r²SCAN+rVV10 (in TaS₂ and NbS₂, rev-vdW-DF2) relaxed the minima and paths, which the learned potential PET-MAD-S 1.6 proposed, and the other functionals are single points at its structures. The barriers are unchecked, as we found no measured one for a metal's passage through a known opening. Against related measurements, mostly on supported sheets or bulk crystals, r²SCAN+rVV10 missed two of our marks. Taking a top under the free atom's energy plus 0.3 eV as passable, it gave 4 of 5 reported outcomes (3 of them inferred with DFT's help), but not the only one that was blocked, Au at bilayer silica. For K on graphene it gave a binding 46% (0.46 eV) stronger, and a height just over 7% lower, than those on graphite, against marks of 25% and 7%. It met our marks on 6 bond lengths in graphene's holes (1.2% off on average; 4 are EXAFS fits of N-doped carbon powders) and on adatoms' sites and magnetism (5 of 6 right, but not Co's site). The search can miss a lower path or minimum. A second one, with other random starts and twice the effort, moved 5 of 58 random cases' barriers by over 0.1 eV: one down by 0.4 eV (53%), and four up by 8 to 14%. Another learned potential led DFT to a barrier over 0.1 eV lower in 2 of 27 (by 4 to 5%), and to such a deeper minimum in 1 of 28 (by 7% of its binding). Cells about twice as large moved 10 barriers by 0.05 eV on average (1.5% of their mean, but 45% of the smallest), and their binding energies by up to 7%, though the cases that depend most on the k-mesh weren't among them. In 4 cases VASP, on the same structures, differed by up to 0.02 eV in the barrier (at most 8%) and up to 0.13 eV in the binding energy (29% of that one)."], "members": [{"member": "no defect", "r²SCAN+rVV10": 5.45, "HSE06+rVV10": 4.83, "rev-vdW-DF2": 5.93, "RPBE": 5.33}, {"member": "one S vacancy in the upper face", "note": "In r²SCAN+rVV10 a minimum with an atom of the sheet out of its place lies 0.25 eV deeper.", "r²SCAN+rVV10": 4.99, "HSE06+rVV10": 4.64, "rev-vdW-DF2": 5.46, "RPBE": 4.87}]}]}